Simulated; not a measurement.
{"formula": "TiO(IO3)2", "space_group": "Cmc2_1", "property": "spontaneous polarisation and its reversal", "method": {"name": "r²SCAN+rVV10, by the Berry phase along a path from a relaxed non-polar structure, at 0 K", "program": "The DFT code, with our own scripts for that structure, the path, the branch and the barrier", "known_error": "In our tests on 22 ferroelectric phases, the polarisation at 0 K was typically 28% from the one measured at finite temperature and usually too high, by half or more in all five with barriers under 5 meV per atom. At worst it was 6.6 times the measured one in SrBi₂Ta₂O₉ and 3.5 times in Sn₂P₂S₆, or 1.9 and 2.3 times other published values, which we took up only after seeing those misses. No measurement tests the barrier or the field."}, "notes": ["The polarisation is the change from the reference, a non-polar structure halfway to the reversed crystal, on the one branch that the Berry phase follows over 5 points of a path from there to the crystal, which are interpolated and not relaxed. It is the charge that this route carries, and one that moves other atoms, or turns whole molecules, can give another size or the opposite sign.", "The reference was relaxed with its symmetry held, and is given with its own axes, origin and order of sites.", "The shifts of the crystal's sites run from the reference to the crystal, and are measured from the mean of the O atoms.", "The reference is the top of the path. Another route could be easier.", "The ideal field comes from the path's steepest slope of the energy against the polarisation, with the whole crystal turning over at once. Real crystals switch at far lower fields, by moving the walls between domains, if they don't break down first.", "The search went on to far references, which take a large shear, or a shift of over 1.2 Å for some atom or 0.56 Å as a root mean square.", "Of six far references that were found, DFT was given only the two that a learned potential, PET-OMat, chose after relaxing each itself. No value here is the potential's.", "References were sought only in the crystal's primitive cell. An antipolar order that needs a larger cell wasn't tried, and could lie far lower, even below the crystal.", "The values leave out spin–orbit coupling.", "The remaining notes are on the crystal's structure and ground state.", "The gap in r²SCAN+rVV10 is typically 20 to 30% too narrow, by our tests."], "structure": {"cell": {"a": 10.173, "b": 8.062, "c": 7.186}, "sites": [["Ti", "4a", 0, 0.0054, 0], ["I", "8b", 0.2416, 0.3062, 0.2344], ["O", "4a", 0, 0.0752, 0.2328], ["O", "8b", 0.1369, 0.1678, 0.5429], ["O", "8b", 0.1378, 0.1701, 0.9266], ["O", "8b", 0.1695, 0.4918, 0.7356]], "relaxed_in": "r²SCAN+rVV10", "starting_structure": "a calculated one from the Materials Project"}, "values": {"spontaneous_polarisation_μC_per_cm2": 11.3, "switching_barrier_upper_bound_meV_per_atom": 1.3, "polar_well_depth_upper_bound_meV_per_atom": 1.3, "ideal_switching_field_upper_bound_MV_per_cm": 1.9, "its_components_along_the_axes_μC_per_cm2": {"c": 11.3}, "quanta_between_branches_μC_per_cm2": {"c": 39.1}, "shifts_along_the_polarisation_Å": {"Ti": 0.11, "I": 0.0, "O1": -0.01, "O2": 0.01, "O3": -0.01, "O4": 0.01}, "reference_band_gap_eV": 2.56, "reference_energy_above_the_crystal_meV_per_atom": 1.3, "reference_structure": {"space_group": "Cmcm", "cell": {"a": 10.174, "b": 8.053, "c": 7.141}, "sites": [["Ti", "4a", 0, 0, 0], ["I", "8g", 0.2409, 0.3048, 0.25], ["O", "4c", 0, 0.0728, 0.25], ["O", "8g", 0.1689, 0.507, 0.25], ["O", "16h", 0.1375, 0.1697, 0.5573]]}}, "ground_state": {"method": "r²SCAN+rVV10", "program": "dft", "energy_above_hull_meV_per_atom": 8, "magnetic_order": "none"}, "notes_on_the_results": {"notes": ["The path has a gap at every point that was calculated.", "A far one, in space group Pmma, lies 305 meV per atom above the crystal. It gives no polarisation, since it has no gap, or one under 0.15 eV, in r²SCAN+rVV10 (whose gaps are usually too narrow)."]}, "run_times": {"this_property": ["r²SCAN+rVV10 relaxation, 6 runs (20 atoms): from 10 s (144 k-points, 2 steps) to 36 s (36 k-points, 21 steps) on 16 vCPUs (AMD EPYC), summing to 1.9 min.", "r²SCAN+rVV10 single point with band energies (20 atoms, 36 k-points, bands at 53 k-points): 9 s on 16 vCPUs (AMD EPYC).", "r²SCAN+rVV10 single point with band energies (20 atoms, 36 k-points, bands at 14 k-points): 14 s on 4 vCPUs (AMD EPYC).", "r²SCAN+rVV10 single point with Berry-phase polarisation, 5 runs (20 atoms, 4×4×4 k-mesh): 22 to 25 s each on 4 vCPUs, summing to 2.0 min.", "The learned potential PET-OMat, screening of polarisation-switching paths (20 atoms, 6 paths): 80 s on 4 vCPUs (AMD EPYC).", "r²SCAN+rVV10 single point, 2 runs (20 atoms): 15 s (160 k-points) and 22 s (336 k-points) on 16 vCPUs (AMD EPYC).", "Together these used 57 vCPU-minutes."]}}